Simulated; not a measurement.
{"formula": "Tl3SbS3", "space_group": "R3m", "property": "dielectric response", "method": {"name": "r²SCAN perturbation theory for the field, and r²SCAN+rVV10 finite displacements for the vibrations, at 0 K", "program": "dft", "known_error": "In our tests against measurements, in r²SCAN, electronic permittivities of main-group and closed-shell compounds were typically 4% too high (65 crystals), and static ones from 20 to 40 were 16% off (20, mostly measured at room temperature)."}, "notes": ["The indices and the reflectance, at normal incidence, hold well below the gap and above the vibrations, and the polarisability is by Clausius and Mossotti's relation. A single permittivity is a mean over directions, and the single index and the reflectance follow from the mean electronic permittivity. The principal indices are listed lowest first, and the birefringence is their spread.", "Tensors have x along a and y in the plane of a and b, and a Born tensor is that of the atom at its site's listed position, with a row for each direction of the field.", "The listed frequencies are harmonic, at Γ and transverse, with each degenerate set given once. Stability away from Γ wasn't calculated.", "The static permittivity is for a cell that keeps its shape, so it leaves out any part from a piezoelectric strain.", "The values leave out spin–orbit coupling.", "The remaining notes are on the crystal's structure and ground state.", "The gap in r²SCAN+rVV10 is typically 20 to 30% too narrow, by our tests.", "With spin–orbit coupling a gap in r²SCAN+rVV10 is usually too narrow, so it needn't be nearer the real one than the gap without."], "values": {"static_permittivity": 21.8, "electronic_permittivity": 9.09, "ionic_permittivity": 12.7, "refractive_index": 3.01, "principal_refractive_indices": [2.859, 3.09, 3.09], "birefringence": 0.231, "reflectance_below_the_gap": 0.252, "electronic_polarisability_Å3_per_formula_unit": 33.7, "static_permittivity_tensor": [[23.8, 0, 0], [0, 23.8, 0], [0, 0, 18.0]], "electronic_permittivity_tensor": [[9.55, 0, 0], [0, 9.55, 0], [0, 0, 8.17]], "born_charges_e": [{"site": "Tl", "mean": 2.05, "tensor": [[2.09, -0.05, 0.56], [-0.05, 2.03, -0.33], [0.38, -0.22, 2.04]]}, {"site": "Sb", "mean": 2.64, "tensor": [[3.35, 0, 0], [0, 3.35, 0], [0, 0, 1.2]]}, {"site": "S", "mean": -2.93, "tensor": [[-3.04, -0.23, 1.0], [-0.23, -3.31, -0.57], [0.25, -0.14, -2.44]]}], "infrared_active_frequencies_cm-1": [34, 47, 53, 70, 86, 121, 168, 177, 289, 322], "permittivity_that_each_adds": [0.38, 1.03, 0.93, 3.02, 1.33, 0.5, 3.72, 0.86, 0.83, 0.14], "other_optical_frequencies_cm-1": [39, 121], "highest_polar_longitudinal_frequency_cm-1": 332}, "structure": {"cell": {"a": 9.525, "c": 7.39}, "sites": [["Tl", "9b", 0.128, 0.872, 0], ["Sb", "3a", 0, 0, 0.5694], ["S", "9b", 0.13, 0.87, 0.411]], "relaxed_in": "r²SCAN+rVV10", "starting_structure": "a calculated one from the Materials Project"}, "measured": ["The measured highest infrared-active phonon that isn't an LO mode is 326 cm⁻¹, at liquid-nitrogen temperature, by infrared spectroscopy, on a powder in CsI pellets (Soptrajanov et al., Neues Jahrbuch für Mineralogie, Abhandlungen, 1993).", "A measured frequency includes anharmonicity, which a harmonic one leaves out, and a mode that the measurement doesn't see can lie higher."], "ground_state": {"method": "r²SCAN+rVV10", "program": "dft", "energy_above_hull_meV_per_atom": 0, "magnetic_order": "none"}, "notes_on_the_results": {"notes": ["Of the 12.7 that the ions add to the mean permittivity, 3.72 comes from the vibration at 168 cm⁻¹ (kinetic energy 89% S), 3.02 from that at 70 cm⁻¹ (45% Sb, 39% Tl and 16% S) and 1.33 from that at 86 cm⁻¹ (46% Tl, 40% Sb and 14% S). The lowest vibration that adds 0.1 or more is at 34 cm⁻¹ (89% Tl), and adds 0.38. The polar vibrations' mean frequency, weighted by what each adds and taken over inverse squares, is 77 cm⁻¹.", "The lowest optical vibration's kinetic energy is 89% Tl, and the highest one's 86% S and 14% Sb."]}, "run_times": {"this_property": ["r²SCAN+rVV10 finite-difference Γ-point phonons with their ground state (7 atoms, 100 k-points): 27 s on 16 vCPUs (AMD EPYC).", "r²SCAN DFPT permittivity and Born charges with their ground state (7 atoms, 100 k-points, further k-points of its own for the field's response): 13 s on 16 vCPUs (AMD EPYC).", "Together these used 11 vCPU-minutes."]}}